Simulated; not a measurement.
{"formula": "Eu2Mg(BO3)2", "space_group": "C2/m", "property": "magnetic ground state among collinear orders", "method": {"name": "r²SCAN", "program": "dft", "known_error": "On compounds whose moments are Eu's in our tests, it told rightly whether a magnet has a net moment or is an antiferromagnet in 40 of 65, gave a net moment to 25 of the 51 antiferromagnets, and gave moments to all 6 that have no magnetic order. Its competing phases and elements may have used any of our builds. Put on one zero, their energies agreed within 0.13 meV per atom in nine of ten, but about one magnetic run in fifty ended in another state."}, "notes": ["The moments are spins alone, and a site's is that within a sphere whose radius is about 0.4 of its atom's shortest bond.", "r²SCAN can make the volume of a compound of divalent Eu 5% too small.", "r²SCAN puts europium's filled 4f states too high, so the real gap may be much wider than r²SCAN's."], "caution": "Some of these results are doubtful; see the notes after them.", "values": {"magnetic_order": "ferromagnetic", "kind_of_order_is_decided_in_this_method": true, "net_moment_μB_per_formula_unit": 14.0, "magnetisation_T": 1.32, "site_moments_μB": {"Eu": 6.78}, "list_of_orders": [{"order": "parallel spins", "energy_meV_per_magnetic_atom": 0}, {"order": "spins opposed in none of the Eu–Eu pairs at 3.68 Å, all at 4.42 Å, all at 4.81 Å, none at 5.14 Å and none at 5.20 Å", "energy_meV_per_magnetic_atom": 2.2}, {"order": "spins opposed in half of the Eu–Eu pairs at 3.68 Å, half at 4.42 Å, all at 4.81 Å, all at 5.14 Å and half at 5.20 Å", "energy_meV_per_magnetic_atom": 5.5}, {"order": "spins opposed in half of the Eu–Eu pairs at 3.68 Å, half at 4.42 Å, none at 4.81 Å, all at 5.14 Å and half at 5.20 Å", "energy_meV_per_magnetic_atom": 5.6}]}, "structure": {"cell": {"a": 9.037, "b": 5.139, "c": 6.088, "beta": 118.91}, "sites": [["Eu", "4i", 0.2082, 0, 0.6798], ["Mg", "2a", 0, 0, 0], ["B", "4i", 0.4368, 0, 0.2342], ["O", "4i", 0.2676, 0, 0.1612], ["O", "8j", 0.0243, 0.2686, 0.2689]], "relaxed_in": "r²SCAN", "starting_structure": "a calculated one, made by putting other elements into a structure from the Materials Project or the Crystallography Open Database and relaxing it with the learned potential PET-OMat"}, "ground_state": {"method": "r²SCAN", "program": "dft", "energy_above_hull_meV_per_atom": 0}, "notes_on_the_results": {"notes": ["By their coarse meshes of k-points, the list's energies can be several meV off.", "Learned potentials relaxed some other structures of this formula and put them higher, and DFT didn't calculate them, so one may still be lower.", "Going by its formulas, the lowest mixture of competing phases holds more trivalent Eu than the crystal does. r²SCAN binds that ion too weakly, and so puts the crystal too low against that mixture.", "The pairs that O bridges at over 140° are Eu–O–Eu at 5.14 Å (142°) and 5.20 Å (167°).", "This is the lowest state found from 13 collinear starts. The list's distances and energies, per Eu, are from rougher runs with fewer k-points, on the structure relaxed from parallel spins. With the full k-points, and relaxed only where that promised a gain, the best other state lies 2.2 meV per Eu higher. The list leaves out further states, from +8.5 up."]}}